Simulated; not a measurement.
{"formula": "Bi2TeO5", "space_group": "P2_1/c", "property": "Bader charges", "method": {"name": "r²SCAN, with Bader's analysis of the density", "program": "our DFT code", "known_error": "In our tests on over 100 crystals, our DFT code's and VASP's mean charges of an element differed by 0.01 e in the median, and by about 0.3 e at most, in perchlorates, where our DFT code's match a calculation with all the electrons."}, "notes": ["Sites are numbered by element in the order of the structure's list, and are given only where an element's atoms differ by 0.05 e or more.", "A Bader charge is not an oxidation state: in a salt it's usually smaller, and in an alloy it also counts how the atoms share the space.", "Our own script averages the atoms' charges, and gives any maximum of the density on a bond between two like atoms of a non-metal or metalloid to those atoms.", "The values leave out spin–orbit coupling.", "The remaining notes are on the crystal's structure and ground state.", "With spin–orbit coupling a gap in r²SCAN is usually too narrow, so it needn't be nearer the real one than the gap without."], "caution": "The crystal's structure or ground state is in some doubt; see the notes after the results.", "structure": {"cell": {"a": 9.697, "b": 7.69, "c": 7.317, "beta": 100.2}, "sites": [["Bi", "4e", 0.0213, 0.0882, 0.2144], ["Bi", "4e", 0.3737, 0.1689, 0.0384], ["Te", "4e", 0.2736, 0.5936, 0.072], ["O", "4e", 0.1053, 0.6624, 0.8774], ["O", "4e", 0.1255, 0.0801, 0.9804], ["O", "4e", 0.2747, 0.1001, 0.3976], ["O", "4e", 0.3833, 0.0976, 0.7415], ["O", "4e", 0.4073, 0.7289, 0.9864]], "relaxed_in": "r²SCAN", "starting_structure": "a calculated one from the Alexandria database"}, "values": {"mean_charges_e": {"Bi": 1.95, "Te": 2.33, "O": -1.25}, "charges_of_unlike_sites_e": {"Bi1": 1.91, "Bi2": 2.0, "O1": -1.28, "O2": -1.24, "O3": -1.23, "O4": -1.25, "O5": -1.23}, "mean_basin_volumes_Å3": {"Bi": 19.6, "Te": 18.4, "O": 15.3}}, "ground_state": {"method": "r²SCAN", "program": "our DFT code", "energy_above_hull_meV_per_atom": 111, "magnetic_order": "none"}, "notes_on_the_results": {"notes": ["The remaining notes are on the crystal's structure and ground state.", "The crystal lies 111 meV per atom above another structure of this formula, a measured one (COD 9013141) in space group Aem2.", "The ground state's band edges weren't searched for again with spin–orbit coupling, so its gap with that may be too wide.", "Without spin–orbit coupling, a wide gap in r²SCAN of an oxide of Bi is typically within about 10% of the measured edge of absorption."]}, "run_times": {"this_property": ["Our DFT code, r²SCAN single point with Bader charges (32 atoms, 72 k-points): 26 s on 16 vCPUs (AMD EPYC)."]}}